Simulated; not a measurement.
{"formula": "AlF3", "space_group": "P4/nmm", "property": "point defect", "of": {"defect": "interstitial Al"}, "method": {"name": "DD-RSH-CAM supercell at one k-point, with the atoms held where r²SCAN left them after a search in PBEsol, and corrected for its size", "program": "VASP 6.6.1, with our DFT code for the band gap and the permittivities, and pydefect 0.10.1 for the correction", "known_error": "This sort of defect wasn't checked systematically, but donors' levels deeper than 0.1 eV were 0.4 eV from measured ones on average, and anion vacancies' 0.2 eV."}, "notes": ["Charges from +3 to −1 were calculated, in a supercell of 128 atoms whose images lie 12.5 Å apart. There, at one mean-value k-point, away from Γ, VASP relaxed 15 defect structures with PBEsol, and then, with r²SCAN, the best at each charge that the defect held. A relaxation stops, often at its first step in the second functional, once it is predicted to gain under 4 meV more in the first or 8 meV in the second, and that gain is counted. One that runs out of steps may have up to 50 meV left. The size correction (after Kumagai and Oba) uses a static permittivity of 4.4 to 4.8 by axis.", "Each charge's spin was chosen at a k-point that splits degenerate levels, and in PBEsol unless another came close there, so a higher one may be the true one. Only its likeliest places were calculated, so a lower one may have been missed. Only the nearest neighbours are listed, so longer bonds may be left out.", "The remaining notes are on the crystal's structure and ground state.", "A real form can lie above another if it is made at high pressure or temperature. DFT can also misrank two forms, as r²SCAN puts rutile above anatase, and hcp Co above bcc.", "The gap of a halide in r²SCAN is typically 25 to 35% too narrow, by our tests."], "caution": "Some of these results are doubtful; see the notes after them.", "structure": {"origin_choice": 2, "cell": {"a": 10.2, "c": 7.188}, "sites": [["Al", "2c", 0.25, 0.25, 0.0907], ["Al", "2c", 0.25, 0.25, 0.5876], ["Al", "4d", 0, 0, 0], ["Al", "8i", 0.25, 0.5864, 0.6715], ["F", "2c", 0.25, 0.25, 0.3378], ["F", "2c", 0.25, 0.25, 0.8412], ["F", "4f", 0.75, 0.25, 0.2448], ["F", "8h", 0.1267, 0.8733, 0.5], ["F", "8i", 0.25, 0.0764, 0.5887], ["F", "8j", 0.1212, 0.1212, 0.0909], ["F", "16k", 0.0516, 0.6225, 0.1629]], "relaxed_in": "r²SCAN", "starting_structure": "a measured one from the Crystallography Open Database"}, "values": {"host_band_gap_eV": 15.29, "stable_charges": [3, 2, 1, 0, -1], "transition_levels": [{"charges": "+3/+2", "above_valence_band_eV": 8.75, "below_conduction_band_eV": 6.54}, {"charges": "+2/+1", "above_valence_band_eV": 8.79, "below_conduction_band_eV": 6.5}, {"charges": "+1/0", "above_valence_band_eV": 11.7, "below_conduction_band_eV": 3.59}, {"charges": "0/-1", "above_valence_band_eV": 12.51, "below_conduction_band_eV": 2.78}]}, "ground_state": {"method": "r²SCAN", "program": "our DFT code", "energy_above_hull_meV_per_atom": 23, "magnetic_order": "none"}, "notes_on_the_results": {"notes": ["VASP then ran DD-RSH-CAM on five of the defect's structures and on the perfect cell, with the atoms held. Those are the states that were stable in r²SCAN or might become so, and the hybrid hasn't tested any other charge. The valence-band top is the perfect cell's highest level, moved by r²SCAN's step from its k-point to the true top, and the gap of 15.3 eV is DD-RSH-CAM's by our DFT code. DD-RSH-CAM's share of exact exchange falls from 100% at short range to 54% at long range, which is the inverse of the crystal's electronic permittivity, and is half way between at 0.3 Å.", "As the Fermi level rises through the gap, the defect's charge goes from +3 to +2, then +1, then 0, then −1. (+3/+2) lies 8.75 eV above the valence-band top and 6.54 eV below the conduction-band bottom. (+2/+1) lies 8.79 eV above the valence-band top and 6.50 eV below the conduction-band bottom. (+1/0) lies 11.70 eV above the valence-band top and 3.59 eV below the conduction-band bottom. (0/−1) lies 12.51 eV above the valence-band top and 2.78 eV below the conduction-band bottom.", "Counting from the valence-band top, the study from r²SCAN's energies, in HSE06's gap of 10.0 eV, has (+3/+2) at 5.20 eV; (+2/+1) at 5.42 eV; (+1/0) at 7.99 eV; (0/−1) at 8.49 eV. That puts (+3/+2) 4.82 eV, (+2/+1) 4.61 eV, (+1/0) 2.04 eV and (0/−1) 1.54 eV below HSE06's conduction-band bottom.", "At a charge of +3, it has 5 F at 1.70 to 1.87 Å, and one F atom has moved 0.8 Å towards it. At a charge of +2, with one unpaired electron and 74% of the atoms' spin on one Al, it has 3 F at 1.84 to 2.01 Å. At a charge of +1, it has 3 F at 2.02 to 2.37 Å. At a charge of 0, with one unpaired electron and 74% of the atoms' spin on two Al, it has 1 F at 1.85 Å, and 2 F atoms have moved 0.8 Å away from it. At a charge of −1, it has 3 F at 1.82 to 1.97 Å, and 2 F atoms have moved 1.2 to 1.4 Å off their sites.", "At a charge of +3, DD-RSH-CAM leaves a force of 1.0 eV/Å, net of any in the perfect cell, on an atom, so that state might gain up to some tenths of an eV by relaxing.", "The charge +2 is stable by only 0.02 eV, which is within this method's error, so it may not be stable at all. In our tests on seven alkali halides, DD-RSH-CAM's gap was within 0.45 eV of the measured one in five, and 0.8 and 1.3 eV too wide in the two fluorides. So this gap may be too wide, and levels may lie nearer one edge or both than is given.", "The remaining notes are on the crystal's structure and ground state.", "The crystal lies 23 meV per atom above another structure of this formula, a measured one (COD 1000467) in space group R-3c."]}, "run_times": {"this_property": ["Our DFT code, r²SCAN DFPT permittivity and Born charges with their ground state (64 atoms, 16 k-points, further k-points of its own for the field's response): 49 s on 4 vCPUs (AMD EPYC 9R45).", "Our DFT code, RPA@r²SCAN dielectric matrix at one q-point with its ground state (64 atoms, 2 k-points, 3,120 empty bands, 100 eV screening cutoff): 7.5 min on 16 vCPUs (AMD EPYC).", "Our DFT code, DD-RSH-CAM single point (64 atoms, 8 k-points): 2.7 min on 32 vCPUs (AMD EPYC).", "Our DFT code, r²SCAN single point (64 atoms, 16 k-points): 34 s on 4 vCPUs (AMD EPYC).", "Our DFT code, HSE06 single point (64 atoms, 8 k-points): 1.8 min on 32 vCPUs (AMD EPYC).", "Our DFT code, r²SCAN single point with band energies (64 atoms, 36 k-points, bands at 4 k-points): 17 s on 16 vCPUs (AMD EPYC).", "Our DFT code, r²SCAN DFPT Γ-point phonons, permittivity and Born charges with their ground state (64 atoms, 16 k-points, further k-points of its own for the field's response): 3.8 min on 16 vCPUs (AMD EPYC).", "pydefect, finite-size charge corrections, 21 runs: 2 to 3 s each on 4 vCPUs (AMD EPYC), summing to 48 s.", "Its runs, timed or not, include those on the perfect crystal, and the semilocal search for the defect's structures."]}}